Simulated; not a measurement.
{"formula": "Zr2PtAl", "space_group": "Amm2", "property": "orbital make-up of the electronic states", "method": {"name": "r²SCAN, with Löwdin's projections of the states", "program": "our DFT code", "known_error": "In our tests on 61 crystals, our DFT code and VASP agreed within 0.05 eV on a centre and 1 point on a share nine times in ten, but another choice of orbitals often changes a share by 10 to 60% of itself, and typically moves a centre by 0.1 eV, or by 0.3 for an early metal's d and 0.7 for a metal's p."}, "notes": ["Our DFT code projects the states on free atoms' orbitals, made orthogonal by Löwdin's method, and our own script averages over energy, so counts and shares are approximate.", "A shell's centre is the mean energy of the middle 80% of its filled states, over all its element's atoms, and its marks are the means around their 10% and 90% points. Its count includes its share of the bonds, so a formally empty shell has one too.", "Energies are from the Fermi level, and states are counted down to −12 eV, or −17 for Zr 4d and Al 3p. A shell may have gaps between its marks, so its centre is a mean and needn't be a level. Weight in a distant band can pull a mark far out, and the centre too.", "Densities of states are of both spins, and are converged to about 5%, except beside narrow peaks and in dips. Those at the Fermi level are averaged over about 0.1 eV, so beside a steep edge they take in its tail.", "The rest of the states lies in shells that aren't named, such as most elements' outer s, or in no orbital, as between the atoms. Most metals' empty p shells aren't projected on, so their neighbours' counts and shares take in part of that weight.", "These states are calculated without spin–orbit coupling, which would split Pt 5d."], "structure": {"cell": {"a": 4.204, "b": 3.508, "c": 10.539}, "sites": [["Zr", "2a", 0, 0, 0], ["Zr", "2b", 0.5, 0, 0.3017], ["Pt", "2a", 0, 0, 0.7271], ["Al", "2b", 0.5, 0, 0.5756]], "relaxed_in": "r²SCAN", "starting_structure": "a calculated one from the Alexandria database"}, "values": {"filled_shells": {"Zr 4d": {"electrons_per_atom": 3.0, "centre_eV": -2.06, "lower_mark_eV": -5.0, "upper_mark_eV": -0.3}, "Pt 5d": {"electrons_per_atom": 8.9, "centre_eV": -4.09, "lower_mark_eV": -5.0, "upper_mark_eV": -2.5}, "Al 3p": {"electrons_per_atom": 2.4, "centre_eV": -2.51, "lower_mark_eV": -5.5, "upper_mark_eV": -0.5}}, "states_at_the_fermi_level_per_eV_per_atom": 0.95, "mean_states_per_eV_per_atom_in_ranges_from_the_fermi_level": {"−1.5 to 0 eV": 0.76, "−0.3 to 0 eV": 0.86, "0 to 0.3 eV": 0.97, "0 to 1.5 eV": 0.74}, "shares_at_the_fermi_level_percent": {"Zr 4d": 71, "Pt 5d": 10, "Al 3p": 9, "the rest": 10}, "states_at_the_fermi_level_per_eV_per_atom_of_its_element": {"Zr 4d": 1.35, "Pt 5d": 0.36, "Al 3p": 0.34}}, "ground_state": {"method": "r²SCAN", "program": "our DFT code", "energy_above_hull_meV_per_atom": 95, "magnetic_order": "none"}, "notes_on_the_results": {"notes": ["Within 1.5 eV of the Fermi level the density of states, per eV and atom and averaged over about 0.1 eV, is highest (1.14) at −0.80 eV. It stays above half of that from −1.08 to +1.13 eV. Within 1.5 eV of the Fermi level it is lowest (0.43) at +1.40 eV."]}, "run_times": {"this_property": ["Our DFT code, r²SCAN single point with density of states (4 atoms, 1,089 k-points, 6,400-point k-mesh for the density of states): 43 s on 16 vCPUs (Intel Xeon)."]}}